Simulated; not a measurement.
{"series": "Ir(acac)(CO)2* → Ir(acac)(CO)* + CO* (acac is acetylacetonate, C5H7O2) on Ir(211)", "what_changes": "the layer that covers the face", "about": "These values are gathered from the members' own records, and the series may have further members that aren't given here. A pair of members is compared in the methods that have both. The methods disagree on it if two put it in opposite orders, each by more than any stated margin, and it's otherwise too close to tell if one is within that margin. Signs are counted likewise. A percentage is null where the mean size is within the margin. Agreement between methods doesn't show that they're right.", "quantities": [{"quantity": "the top above the free molecule, in eV", "methods_and_checks": ["Plane-wave PAW DFT. rev-vdW-DF2 made the structures and vibrations, from starts that learned potentials proposed, and r²SCAN+rVV10, optB88-vdW and RPBE are single points on those structures. optB88-vdW is close kin to rev-vdW-DF2, so their agreement shows little. RPBE has no dispersion, so it binds large fragments too weakly, to the slab and to each other. A star marks what is adsorbed. Energies are electronic, with no zero-point energy unless they say so. PET-MAD ran with D3 dispersion. A covered cell keeps its whole layer, and no barrier to getting through that is counted. Against 15 barriers of small molecules on Ru, Rh, Ir and NiAl, derived from measurements (three are those of functionals that match molecular beams, one of them RPBE), the mean absolute error was 0.41 eV (46% of the mean size) in rev-vdW-DF2, 0.50 (55%) in r²SCAN+rVV10, 0.35 (39%) in optB88-vdW and 0.16 (18%) in RPBE. On average rev-vdW-DF2 put the 7 from the gas 0.56 eV (77%) too low, the 5 splittings on the surface 0.29 eV (31%) too low and the 3 recombinations 0.28 eV (22%) too high. In rev-vdW-DF2, 29 differences between them of over 0.2 eV (0.87 on average) were 58% off, and 86% had the right sign. So rev-vdW-DF2 missed our pass mark (0.2 eV and 25%, with differences under 50% off and 85% right in sign). RPBE met it. Trends between faces are barely tested. No measured case had a halogen, a precursor or a large ligand, or was on Mo or a silicide. That check is of clean faces. Among spectators only two values were checked, water's binding among O on Ru and CO's barrier to burning among O on Rh (with 0.44 of a layer, against the measured 0.5), and the mean absolute error was 0.18 eV (20% of the mean size) in rev-vdW-DF2, 0.33 (37%) in r²SCAN+rVV10, 0.18 (21%) in optB88-vdW and 0.27 (30%) in RPBE. These are too few for a pass."], "members": [{"member": "none", "rev-vdW-DF2": -4.34, "r²SCAN+rVV10": -5.09, "optB88-vdW": -4.24, "RPBE": -1.99}, {"member": "acac*, 3 in the cell, or 1.6 a nm² (acac is acetylacetonate, C5H7O2)", "note": "Its own record lists doubts. ", "rev-vdW-DF2": -3.41, "r²SCAN+rVV10": -4.07, "optB88-vdW": -3.48, "RPBE": -0.6}, {"member": "B*, 4 in the cell, or 2.2 a nm²", "rev-vdW-DF2": -3.32, "r²SCAN+rVV10": -3.9, "optB88-vdW": -3.33, "RPBE": -1.41}, {"member": "Si*, 4 in the cell, or 2.2 a nm²", "rev-vdW-DF2": -3.28, "r²SCAN+rVV10": -3.97, "optB88-vdW": -3.22, "RPBE": -1.19}, {"member": "Al*, 8 in the cell, or 4.4 a nm²", "note": "On the lowest proposed path DFT couldn't converge this step's saddle, so the barrier is only an estimate, which may be too high or too low. Its own record lists doubts.", "rev-vdW-DF2": -2.92, "r²SCAN+rVV10": -3.66, "optB88-vdW": -2.92, "RPBE": -0.48}, {"member": "H*, 10 in the cell, or 5.5 a nm²", "note": "Its own record lists doubts.", "rev-vdW-DF2": -2.86, "r²SCAN+rVV10": -3.56, "optB88-vdW": -2.72, "RPBE": -0.41}, {"member": "CH3*, 12 in the cell, or 6.6 a nm²", "rev-vdW-DF2": -1.39, "r²SCAN+rVV10": -2.13, "optB88-vdW": -1.38, "RPBE": 2.54}, {"member": "CO*, 14 in the cell, or 7.7 a nm²", "note": "Its own record lists doubts.", "rev-vdW-DF2": -1.92, "r²SCAN+rVV10": -2.73, "optB88-vdW": -1.91, "RPBE": 2.07}, {"member": "NH*, 14 in the cell, or 7.7 a nm²", "note": "Its own record lists doubts. ", "rev-vdW-DF2": -1.49, "r²SCAN+rVV10": -2.13, "optB88-vdW": -1.37, "RPBE": 1.54}, {"member": "O*, 14 in the cell, or 7.7 a nm²", "note": "On the lowest proposed path DFT found no saddle, and its start relaxed straight to the products. Its own record lists doubts.", "r²SCAN+rVV10": -2.63, "optB88-vdW": -1.71, "RPBE": 1.21}]}]}